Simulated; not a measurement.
{"formula": "YMg5Au6", "space_group": "P2/m", "property": "electric field gradients and quadrupole couplings", "method": {"name": "r²SCAN", "program": "dft", "known_error": "These runs use's own PAW data, which differ from the ground state's."}, "notes": ["The gradients are for atoms at rest. Vzz is the tensor's principal value of largest size. A coupling is the size of eQVzz/h, for the isotope's tabulated quadrupole moment Q (Stone, IAEA, INDC(NDS)-0833, 2021). A site's number counts its element's sites in the structure's order.", "Spin–orbit coupling is left out, which can move the gradients at and beside Au. In our tests it moved some heavy elements' by next to nothing, and Bi's in Bi₂Se₃ by over half."], "caution": "Some of these results are doubtful; see the notes after them.", "structure": {"cell": {"a": 4.723, "b": 6.715, "c": 7.426, "beta": 108.32}, "sites": [["Y", "1a", 0, 0, 0], ["Mg", "1b", 0, 0.5, 0], ["Mg", "2m", 0.3281, 0, 0.6585], ["Mg", "2n", 0.3353, 0.5, 0.6745], ["Au", "2j", 0.5, 0.2641, 0], ["Au", "4o", 0.1742, 0.2621, 0.3434]], "relaxed_in": "r²SCAN", "starting_structure": "a calculated one from the Alexandria database"}, "values": {"sites": {"Y": {"Vzz_1e21_V_per_m2": 1.89, "asymmetry": 0.62}, "Mg1": {"Vzz_1e21_V_per_m2": 0.35, "asymmetry": 0.47, "isotope": "25Mg", "quadrupole_coupling_size_MHz": 1.69, "highest_NQR_line_MHz": 0.489}, "Mg2": {"Vzz_1e21_V_per_m2": -0.15, "asymmetry": 0.35, "isotope": "25Mg", "quadrupole_coupling_size_MHz": 0.734, "highest_NQR_line_MHz": 0.215}, "Mg3": {"Vzz_1e21_V_per_m2": -0.33, "asymmetry": 0.79, "isotope": "25Mg", "quadrupole_coupling_size_MHz": 1.6, "highest_NQR_line_MHz": 0.439}, "Au1": {"Vzz_1e21_V_per_m2": 4.44, "asymmetry": 0.54, "Vzz_axis": "at 83° to its shortest bond (to Mg)", "isotope": "197Au", "quadrupole_coupling_size_MHz": 58.7, "highest_NQR_line_MHz": 30.8}, "Au2": {"Vzz_1e21_V_per_m2": 3.41, "asymmetry": 0.56, "Vzz_axis": "at 14° to its shortest bond (to Mg)", "isotope": "197Au", "quadrupole_coupling_size_MHz": 45.1, "highest_NQR_line_MHz": 23.7}}}, "ground_state": {"method": "r²SCAN", "program": "dft", "energy_above_hull_meV_per_atom": 28, "magnetic_order": "none"}, "notes_on_the_results": {"notes": ["At Au1, a coarser mesh of k-points changes the gradient by 14%.", "At Au2, a coarser mesh of k-points changes the gradient by 17%.", "By Löwdin's projections in the DFT code, Au1's d orbitals hold 9.75 electrons, and dxy + dx²−y² − (dxz + dyz)/2 − dz² is +0.03, with z along the axis of Vzz; Au2's d orbitals hold 9.80 electrons, and dxy + dx²−y² − (dxz + dyz)/2 − dz² is +0.03, with z along the axis of Vzz. These counts move charge from anions to cations, so they compare only between sites with like neighbours, and to about 0.03 electron. A positive imbalance makes Vzz more positive, but uneven p orbitals, which aren't counted, often outweigh it.", "The gradient at Au1 and Au2 is less sure than the known error says. Those of linear gold(I) were 11 to 38% too small, and those of square-planar gold(III) up to 1.9 mm/s off, most of all where the measured one is near zero.", "At Y, Mg1, Mg2 and Mg3, a coarser mesh of k-points may change the gradient by up to a quarter, or by 0.04 × 10²¹ V/m² where it is small.", "The remaining notes are on the crystal's structure and ground state.", "The crystal's structure is within 0.1 Å of space group Cmmm."]}, "run_times": {"this_property": ["r²SCAN single point with electric field gradients (12 atoms, 840 k-points): 26 s on 16 vCPUs (Intel Xeon).", "r²SCAN single point with electric field gradients on a coarser k-mesh as a check (12 atoms, 400 k-points): 56 s on 4 vCPUs (Intel Xeon).", "r²SCAN single point (12 atoms, 400 k-points): 14 s on 16 vCPUs (AMD EPYC).", "Together these used 14 vCPU-minutes."]}}